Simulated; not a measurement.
{"title": "On amorphous Al₂O₃ with 7.2 F per nm², Hhfac hands one hfac to one Al atom, and leaves with one of the surface's halogen atoms", "sort": "barrier of a ligand exchange", "process": "A model of a step in thermal atomic layer etching. Materials and reagents are varied systematically, so this pair needn't be a known or workable etch.", "equation": "F* + Hhfac → hfac* + HF", "notation": "A star marks what is bound to the surface. Each gas is the one written molecule, though some would condense or form dimers, as those of Al and Ga do strongly. hfac is hexafluoroacetylacetonate.", "surface": "amorphous Al₂O₃ with 7.2 F per nm². The reacting atom is one of the top Al atoms, chosen for its bonds to F. It starts with 2 O and 2 F as neighbours, of which 1 F is terminal. Only paths that hand the ligand to that atom were searched.", "series": [{"series": "On fluorides and fluorinated surfaces, Hhfac hands one hfac to a metal atom, and leaves with one of the surface's halogen atoms", "what_changes": "the surface", "here": "amorphous Al₂O₃ with 7.2 F per nm²"}, {"series": "On surfaces of Al₂O₃ that end in a halide, Hhfac hands one hfac to a metal atom, and leaves with one of the surface's halogen atoms", "what_changes": "the face or the site", "here": "amorphous Al₂O₃ with 7.2 F per nm²"}, {"series": "On amorphous Al₂O₃ with 7.2 F per nm², HL hands one L to one Al atom, and leaves with one of the surface's halogen atoms", "what_changes": "the ligand L", "here": "hfac"}], "method": {"slab": "The slab was cut from a glass that the learned potential PET-MAD-S 1.6 quenched from the melt, and that r²SCAN+rVV10 relaxed to zero stress. Its lower part is held, and carries three split water molecules. That potential placed the water, and annealed the slab, and r²SCAN+rVV10 then chose among several forms. The top's F atoms took the places of the hydroxyls from four split water molecules. A search with that potential then led to a lower form of its top, which DFT confirmed and relaxed. For this record DFT relaxed all but the 52 held atoms of the slab's 103 (Al₃₆H₆O₅₃F₈), in a periodic cell of 10.36 by 10.70 Å at 90° (1.11 nm²) that is 30 Å high.", "dft": "Plane-wave PAW DFT, with a cutoff of 570 eV (around which the plane waves fade out), the Γ point alone, Gaussian smearing of 0.02 eV and a dipole correction. Each gas is one molecule in a box, at the same cutoff. Structures were converged on r²SCAN+rVV10's own forces, to 0.03 eV/Å unless a doubt says otherwise, by our optimiser, in which a learned potential only chooses the next point. Each energy is then a single point with a search for lower electronic states, magnetic ones included. The values in HSE06-D3(BJ), rev-vdW-DF2, RPBE and ωB97M-V are such single points on r²SCAN+rVV10's structures, and not those methods' own minima or saddles. RPBE has no dispersion term, so can put a state that dispersion binds, as it does a large adsorbed molecule, far too high.", "search": "Paths were searched with the potential PET-MAD (PET-MAD-S 1.6, learned from r²SCAN without spin), with D3(BJ) added. From 26 choices of reacting atoms it relaxed 224 poses with the bonds half made, tried to climb from 44 of them to saddles, and drove the bonds from 20 other starts, and found 10 paths, repeats included. The choices were of these sorts: H goes to a terminal F of the same Al atom; H goes to a terminal F that isn't bonded to that Al atom; H goes to a bridging F of the same Al atom; H goes to a bridging F that isn't bonded to that Al atom. 5 of the lowest paths were then tried in DFT. The record gives one that runs downhill from the gas if there is one, and otherwise the lowest, preferring those without side reactions. Each saddle has a negative curvature in DFT, and was followed down on both sides. A lower path, or another reaction altogether, may exist. Any barrier between the gas and the path's start wasn't searched for in DFT. Where a path's products lie above its saddle, it was ranked mostly by their energy in the potential. The potential also searched for deeper bound states, from about 30 starts in which the ligand had already passed. By the potential, none was deep enough for its rise to the products to exceed the path's largest.", "zero_point_terms": "They are harmonic, from the vibrations of 20 atoms at and around the reacting bonds, with all the others held.", "warnings": "The optimiser's points go through the program's interface for dynamics, which can warn of a trajectory's energy whenever the search jumps to an unrelated structure. A real change of electronic state at a given structure shows against its single point, and is then listed as a doubt."}, "known_errors": ["This sort missed our check against the temperatures at which chlorosilanes begin to exchange Cl for F on fluoride powders, which tests only an order. Over 14 cases, the path's highest point over the free reagent in r²SCAN+rVV10 put 16 of 22 like pairs (73%) in the measured order, where the mark was 75% and chance gives 50%. No other reagent or sort of surface was tested. Si(CH₃)₄, which doesn't react, lay above SiCl₄ on 5 of the 5 fluorides that have both values, where the mark was 5 of 6. No single step's measured barrier was found.", "A search with twice the effort and another seed led DFT to a highest saddle or a product over 0.1 eV lower in 8 of 28 repeated cases (by up to 1.19 eV), and to another sort of outcome in 3. On bare oxides alone, it found a lower one in 4 of 7. A finer k-mesh changed 14 cases' energies by 0.003 eV on average (0.4% of their mean size), and by at most 0.01.", "Molecules and crystals passed our check of the changes between like cases, against measured or tabulated enthalpies, which include the vibrations that these energies lack. r²SCAN+rVV10's mean errors, with their shares of the enthalpies' mean size, were 0.17 eV (5%) for 19 sublimations of halides, 0.10 eV (9%) for 13 gaseous dimers and adducts, 0.31 eV (33%) for 9 gas reactions that each exchange two to four F for Cl (half of it from InF₃ alone) and 0.33 eV (35%) for 4 reactions that form gaseous acetylacetonates. In the first two groups its values mostly lie above the enthalpies. On r²SCAN+rVV10's structures the four shares were 4, 8, 50 and 52% in HSE06-D3(BJ); 11, 10, 39 and 46% in rev-vdW-DF2; 43, 42, 41 and 53% in RPBE; 4, 5, 35 and 24% in ωB97M-V.", "Energies are electronic ones, extrapolated to no smearing, with no zero-point, thermal or entropy terms and no spin–orbit coupling. They hold for this slab and coverage, and the slab's size wasn't varied for this case."], "doubts": ["This is one patch of 1.1 nm² of one glass, whose sites differ from each other and from other patches'.", "Some of these results are doubtful; see the notes after them."], "reacting_bonds": {"site_and_mechanism": "H goes to a terminal F of the same Al atom", "bonds_to_form": ["O105–Al84", "H104–F101"], "bonds_to_break": ["H104–O117"], "bonds_free_to_break_or_stay": ["F101–Al84"]}, "outcome": "Two saddles were found on the path.", "values": [{"quantity": "barrier", "definition": "The energy of saddle 2 less that of the adsorbed complex. It's the path's largest rise from a minimum to a later saddle. The path itself starts 0.38 eV above the latter, and no barrier between those two was calculated.", "eV": {"r²SCAN+rVV10": 1.2, "HSE06-D3(BJ)": 1.22, "rev-vdW-DF2": 1.17, "RPBE": 1.29, "ωB97M-V": 1.23}, "agreement": "The slab's 4 methods with dispersion span 0.06 eV, or 5% of r²SCAN+rVV10's value.", "zero_point_term_to_add_eV": {"r²SCAN+rVV10": -0.04}}, {"quantity": "saddle's energy from the gas", "definition": "The energy of saddle 2 less that of the reactants apart. It's negative where the saddle lies below the gas's level.", "eV": {"r²SCAN+rVV10": -0.22, "HSE06-D3(BJ)": -0.05, "rev-vdW-DF2": -0.02, "RPBE": 1.0, "ωB97M-V": -0.16}, "agreement": "The slab's 4 methods with dispersion agree on the sign, and span 0.20 eV, or 91% of r²SCAN+rVV10's value. RPBE, without dispersion, has the opposite sign to r²SCAN+rVV10.", "zero_point_term_to_add_eV": {"r²SCAN+rVV10": 0.01}}, {"quantity": "reverse barrier", "definition": "The energy of saddle 2 less that of the path's end. It's the largest such rise on the way back from the path's end.", "eV": {"r²SCAN+rVV10": 0.41, "HSE06-D3(BJ)": 0.49, "rev-vdW-DF2": 0.44, "RPBE": 0.57, "ωB97M-V": 0.46}, "agreement": "The slab's 4 methods with dispersion span 0.08 eV, or 20% of r²SCAN+rVV10's value.", "zero_point_term_to_add_eV": {"r²SCAN+rVV10": 0.03}}, {"quantity": "adsorption energy", "definition": "The energy of the adsorbed complex less that of the reactants apart. It's negative where the gas binds, before it reacts. Only places near the reacting sites were searched.", "eV": {"r²SCAN+rVV10": -1.43, "HSE06-D3(BJ)": -1.26, "rev-vdW-DF2": -1.19, "RPBE": -0.29, "ωB97M-V": -1.39}, "agreement": "The slab's 4 methods with dispersion agree on the sign, and span 0.24 eV, or 17% of r²SCAN+rVV10's value. RPBE, without dispersion, has the same sign as r²SCAN+rVV10.", "zero_point_term_to_add_eV": {"r²SCAN+rVV10": 0.05}}, {"quantity": "reaction energy", "definition": "The energy of the products apart less that of the reactants apart. It's negative where the step releases energy. The surface after was relaxed from this path's end, and may not be in its lowest form.", "eV": {"r²SCAN+rVV10": -0.36, "HSE06-D3(BJ)": -0.3, "rev-vdW-DF2": -0.23, "RPBE": 0.46, "ωB97M-V": -0.38}, "agreement": "The slab's 4 methods with dispersion agree on the sign, and span 0.15 eV, or 42% of r²SCAN+rVV10's value. RPBE, without dispersion, has the opposite sign to r²SCAN+rVV10.", "zero_point_term_to_add_eV": {"r²SCAN+rVV10": -0.07}}, {"quantity": "reaction energy before anything leaves", "definition": "The energy of the path's end less that of the reactants apart.", "eV": {"r²SCAN+rVV10": -0.63, "HSE06-D3(BJ)": -0.53, "rev-vdW-DF2": -0.46, "RPBE": 0.43, "ωB97M-V": -0.63}, "agreement": "The slab's 4 methods with dispersion agree on the sign, and span 0.17 eV, or 27% of r²SCAN+rVV10's value. RPBE, without dispersion, has the opposite sign to r²SCAN+rVV10.", "zero_point_term_to_add_eV": {"r²SCAN+rVV10": -0.02}}, {"quantity": "desorption energy of what leaves", "definition": "The energy of the products apart less that of the path's end. It includes the surface's relaxation afterwards, and no barrier to it was searched for.", "eV": {"r²SCAN+rVV10": 0.28, "HSE06-D3(BJ)": 0.23, "rev-vdW-DF2": 0.23, "RPBE": 0.03, "ωB97M-V": 0.25}, "agreement": "The slab's 4 methods with dispersion agree on the sign, and span 0.05 eV, or 18% of r²SCAN+rVV10's value.", "zero_point_term_to_add_eV": {"r²SCAN+rVV10": -0.05}}, {"quantity": "reaction energy once the surface has settled", "definition": "The same equation's energy, with the surface after in the lowest form that a separate search found for the ligand on that atom. It was relaxed by DFT, at a cutoff of 570 eV throughout, and no path to it was calculated. This record's doubts don't cover that form. In that form the metal atom has moved by 2.9 Å, and the value includes that.", "eV": {"r²SCAN+rVV10": -0.71, "rev-vdW-DF2": -0.68, "RPBE": -0.15, "HSE06-D3(BJ)": -0.63, "ωB97M-V": -0.86}, "agreement": "The slab's 4 methods with dispersion agree on the sign, and span 0.23 eV, or 32% of r²SCAN+rVV10's value. RPBE, without dispersion, has the same sign as r²SCAN+rVV10."}], "rate_constants": {"about": "log₁₀ of rates in s⁻¹ over one saddle at one site, by harmonic transition-state theory. Each takes its method's energies, and r²SCAN+rVV10's quantum vibrations of the atoms that the zero-point terms cover, with those under 50 cm⁻¹ raised to that. The spread is that of the methods with dispersion. It isn't the whole error, since tunnelling, other paths, anharmonic motion and the other atoms' entropy are left out. None is given where a barrier is too low for the theory, or from a molecule that the method binds by under 3kT. They haven't been checked against measurements, and aren't rates of growth or etching.", "tables": [{"of": "From the gas over saddle 2. It's for a free site and an ideal gas at 1 Torr, and holds while adsorbed molecules mostly desorb again. None is given where they would mostly fill the site.", "rates": [{"celsius": 150, "log10_per_second": {"r²SCAN+rVV10": null, "HSE06-D3(BJ)": null, "rev-vdW-DF2": -1.5, "RPBE": -13.7, "ωB97M-V": null}}, {"celsius": 250, "log10_per_second": {"r²SCAN+rVV10": 0.5, "HSE06-D3(BJ)": -1.2, "rev-vdW-DF2": -1.4, "RPBE": -11.3, "ωB97M-V": -0.1}, "spread_in_decades": 1.9}, {"celsius": 350, "log10_per_second": {"r²SCAN+rVV10": 0.3, "HSE06-D3(BJ)": -1.1, "rev-vdW-DF2": -1.3, "RPBE": -9.6, "ωB97M-V": -0.2}, "spread_in_decades": 1.6}]}, {"of": "From the adsorbed complex over saddle 2. The molecule can desorb instead, so this doesn't rank gases by how readily they react.", "rates": [{"celsius": 150, "log10_per_second": {"r²SCAN+rVV10": -1.5, "HSE06-D3(BJ)": -1.6, "rev-vdW-DF2": -1.0, "RPBE": -2.5, "ωB97M-V": -1.8}, "spread_in_decades": 0.8}, {"celsius": 250, "log10_per_second": {"r²SCAN+rVV10": 1.2, "HSE06-D3(BJ)": 1.1, "rev-vdW-DF2": 1.6, "RPBE": 0.4, "ωB97M-V": 1.0}, "spread_in_decades": 0.6}, {"celsius": 350, "log10_per_second": {"r²SCAN+rVV10": 3.1, "HSE06-D3(BJ)": 3.0, "rev-vdW-DF2": 3.4, "RPBE": 2.4, "ωB97M-V": 2.9}, "spread_in_decades": 0.5}]}, {"of": "Backwards from the path's end over saddle 2. The molecule can desorb instead, so this doesn't rank gases by how readily they react.", "rates": [{"celsius": 150, "log10_per_second": {"r²SCAN+rVV10": 6.0, "HSE06-D3(BJ)": 5.1, "rev-vdW-DF2": 5.7, "RPBE": null, "ωB97M-V": 5.4}, "spread_in_decades": 0.9}, {"celsius": 250, "log10_per_second": {"r²SCAN+rVV10": 7.0, "HSE06-D3(BJ)": 6.2, "rev-vdW-DF2": 6.7, "RPBE": null, "ωB97M-V": 6.5}, "spread_in_decades": 0.8}, {"celsius": 350, "log10_per_second": {"r²SCAN+rVV10": 7.6, "HSE06-D3(BJ)": 7.0, "rev-vdW-DF2": 7.4, "RPBE": null, "ωB97M-V": 7.2}, "spread_in_decades": 0.6}]}]}, "notes": ["The potential also found a route to the products apart with no saddle, whose top it puts at -0.4 eV, so the gas may be able to leave without crossing this one."], "states": {"about": "All of these are r²SCAN+rVV10's, unless a key names another method. An atom's number is its place in the cell, and a bonded neighbour is any atom within about 1.3 times the sum of the covalent radii, which at a saddle can be a mere contact. Energies count from the surface before the step, with any arriving gas far away. An imaginary wavenumber is from DFT's curvature along a direction that the optimiser's model gave, so its size is a lower limit. Stiff vibrations are the harmonic ones above 1300 cm⁻¹, of the atoms around the reacting bonds alone. A slab's gap and edges are those of the whole thin slab at its k-points, surface states and underside included, so they aren't the material's own. Where a molecule has no bound empty level, its LUMO is a state of its box. The dipole is the whole cell's, and is positive where its positive end is on top.", "in_order": [{"state": "the surface before the step", "is": "a minimum", "lengths_Å": {"F101–Al84": 1.64}, "bonded_neighbours_Å": {"Al84": "F101 1.64, F100 1.75, O86 1.78, O87 1.80", "F101": "Al84 1.64"}, "bader_charges_e": {"Al84": 2.6, "F101": -0.87}, "gap_eV": {"r²SCAN+rVV10": 4.63, "HSE06-D3(BJ)": 5.66}, "band_edges_from_the_vacuum_eV": {"r²SCAN+rVV10": {"highest_filled": -8.27, "lowest_empty": -3.63}, "HSE06-D3(BJ)": {"highest_filled": -9.13, "lowest_empty": -3.47}}, "dipole_e_Å": -1.2}, {"state": "the arriving gas", "is": "a molecule of C₅H₂O₂F₆", "lengths_Å": {"H104–O117": 1.01}, "stiff_vibrations_per_cm": [1330, 1401, 1477, 1655, 1692, 2896, 3244], "bonded_neighbours_Å": {"H104": "O117 1.01", "O105": "C106 1.23", "O117": "H104 1.01, C112 1.31"}, "bader_charges_e": {"H104": 0.65, "O105": -1.15, "O117": -1.16}, "homo_lumo_gap_eV": {"r²SCAN+rVV10": 3.76, "HSE06-D3(BJ)": 4.67}}, {"state": "the adsorbed complex", "is": "a minimum off the path, the lowest that was found with the gas whole, which may lie at another site", "energy_eV": -1.43, "lengths_Å": {"H104–O117": 0.99, "O105–Al89": 1.86, "H104–F103": 1.62}, "stiff_vibrations_per_cm": [1369, 1510, 1619, 1684, 3247, 3262], "bonded_neighbours_Å": {"Al89": "O90 1.83, O105 1.86, O81 1.86, O78 1.88, O56 2.23, F71 1.84", "F103": "Al73 1.67", "H104": "O117 0.99", "O105": "C106 1.25, Al89 1.86", "O117": "H104 0.99, C112 1.29"}, "bader_charges_e": {"Al89": 2.62, "F103": -0.87, "H104": 0.68, "O105": -1.31, "O117": -1.18, "sum over the atoms from the gas": -0.01}, "gap_eV": {"r²SCAN+rVV10": 2.9, "HSE06-D3(BJ)": 4.09}, "dipole_e_Å": -0.61, "other_bonds_since_the_reactants": "Al89–O105 formed"}, {"state": "the path's start", "is": "a minimum", "energy_eV": -1.04, "lengths_Å": {"O105–Al84": 1.97, "H104–F101": 1.48, "H104–O117": 1.01, "F101–Al84": 1.7}}, {"state": "saddle 1", "is": "a saddle", "energy_eV": -0.99, "lengths_Å": {"O105–Al84": 1.94, "H104–F101": 1.46, "H104–O117": 1.02, "F101–Al84": 1.72}, "angles_deg": {"F101–Al84–O105": 86, "O117–H104–F101": 165, "Al84–F101–H104": 112}, "imaginary_wavenumber_per_cm": 57, "stiff_vibrations_per_cm": [1376, 1523, 1608, 1710, 2780, 3224], "bonded_neighbours_Å": {"Al84": "F101 1.72, F100 1.81, O86 1.80, O87 1.82, O105 1.94", "F101": "Al84 1.72", "H104": "O117 1.02", "O105": "C106 1.24, Al84 1.94", "O117": "H104 1.02, C112 1.29"}, "bader_charges_e": {"Al84": 2.62, "F101": -0.85, "H104": 0.69, "O105": -1.3, "O117": -1.2}, "gap_eV": {"r²SCAN+rVV10": 3.29, "HSE06-D3(BJ)": 4.34}, "dipole_e_Å": -0.81}, {"state": "intermediate 1", "is": "a minimum", "energy_eV": -1.04, "lengths_Å": {"O105–Al84": 1.87, "H104–F101": 1.43, "H104–O117": 1.03, "F101–Al84": 1.74}, "other_bonds_since_the_reactants": "Al75–F100 formed, and Al63–F100 parted"}, {"state": "saddle 2", "is": "a saddle", "energy_eV": -0.22, "lengths_Å": {"O105–Al84": 1.78, "H104–F101": 0.95, "H104–O117": 1.74, "F101–Al84": 2.51}, "angles_deg": {"F101–Al84–O105": 69, "O117–H104–F101": 171, "Al84–F101–H104": 111}, "imaginary_wavenumber_per_cm": 97, "stiff_vibrations_per_cm": [1313, 1529, 1590, 1660, 3203, 3547], "bonded_neighbours_Å": {"Al84": "F100 1.73, O105 1.78, O87 1.79, O86 1.79", "F101": "H104 0.95", "H104": "F101 0.95", "O105": "C106 1.26, Al84 1.78", "O117": "C112 1.26, Al89 2.08"}, "bader_charges_e": {"Al84": 2.61, "F101": -0.77, "H104": 0.74, "O105": -1.36, "O117": -1.28}, "gap_eV": {"r²SCAN+rVV10": 2.99, "HSE06-D3(BJ)": 4.16}, "dipole_e_Å": -0.81, "other_bonds_since_the_reactants": "Al75–F100 and Al89–O117 formed, and Al63–F100 parted"}, {"state": "the path's end", "is": "a minimum", "energy_eV": -0.63, "lengths_Å": {"O105–Al84": 1.81, "H104–F101": 0.93, "H104–O117": 2.39, "F101–Al84": 4.17}, "stiff_vibrations_per_cm": [1323, 1528, 1603, 1684, 3212, 3960], "bonded_neighbours_Å": {"Al84": "F100 1.69, O87 1.79, O86 1.79, O105 1.81", "F101": "H104 0.93", "H104": "F101 0.93", "O105": "C106 1.27, Al84 1.81", "O117": "C112 1.25, Al89 1.88"}, "bader_charges_e": {"Al84": 2.6, "F101": -0.74, "H104": 0.73, "O105": -1.33, "O117": -1.32}, "gap_eV": {"r²SCAN+rVV10": 3.16, "HSE06-D3(BJ)": 4.22}, "dipole_e_Å": -0.96, "other_bonds_since_the_reactants": "Al89–O117 formed, and Al63–F100 parted"}, {"state": "the surface after the step", "is": "a minimum", "lengths_Å": {"O105–Al84": 1.82}, "stiff_vibrations_per_cm": [1320, 1526, 1603, 1690, 3209], "bonded_neighbours_Å": {"Al84": "F100 1.69, O87 1.79, O86 1.79, O105 1.82", "O105": "C106 1.28, Al84 1.82", "O117": "C112 1.24, Al89 1.88"}, "bader_charges_e": {"Al84": 2.6, "O105": -1.33, "O117": -1.3}, "gap_eV": {"r²SCAN+rVV10": 3.04, "HSE06-D3(BJ)": 4.22}, "band_edges_from_the_vacuum_eV": {"r²SCAN+rVV10": {"highest_filled": -7.52, "lowest_empty": -4.48}, "HSE06-D3(BJ)": {"highest_filled": -8.36, "lowest_empty": -4.15}}, "dipole_e_Å": -0.72, "other_bonds_since_the_reactants": "Al89–O117 formed, and Al63–F100 parted"}, {"state": "the leaving gas", "is": "a molecule of HF", "lengths_Å": {"H104–F101": 0.92}, "stiff_vibrations_per_cm": [4093], "bonded_neighbours_Å": {"F101": "H104 0.92", "H104": "F101 0.92"}, "bader_charges_e": {"F101": -0.72, "H104": 0.72}, "homo_lumo_gap_eV": {"r²SCAN+rVV10": 9.74, "HSE06-D3(BJ)": 10.74}}]}, "structures": {"about": "Positions in Å of the reacting groups and the atoms that hold them, with the vacuum along +z. The minima and saddles are r²SCAN+rVV10's. The slab is periodic in its plane, so two bonded atoms may be printed a cell apart.", "the path's start": "Al84 7.80 0.16 15.84; O86 7.73 1.94 15.77; O87 6.62 -0.66 14.74; Al89 7.79 -4.91 15.10; F100 9.35 0.33 14.86; F101 8.56 -0.96 16.89; H104 7.56 -1.87 17.50; O105 6.35 0.23 17.18; C106 5.34 -0.12 17.79; C107 4.29 0.99 18.07; F108 4.33 1.30 19.38; F109 4.56 2.09 17.38; F110 3.06 0.58 17.77; C111 5.03 -1.40 18.30; C112 5.81 -2.52 18.20; C113 5.24 -3.87 18.63; F114 3.96 -3.79 18.99; F115 5.33 -4.73 17.60; F116 5.94 -4.37 19.65; O117 7.03 -2.68 17.79; H118 4.04 -1.53 18.72", "saddle 1": "Al84 7.68 0.13 15.98; O86 7.58 1.92 15.76; O87 6.59 -0.66 14.76; Al89 7.79 -4.95 15.11; F100 9.35 0.39 15.31; F101 8.26 -1.14 16.98; H104 7.17 -1.91 17.55; O105 6.21 0.27 17.23; C106 5.15 0.05 17.84; C107 4.20 1.26 18.04; F108 4.22 1.62 19.33; F109 4.60 2.30 17.31; F110 2.95 0.95 17.70; C111 4.71 -1.17 18.40; C112 5.37 -2.37 18.30; C113 4.67 -3.65 18.74; F114 3.41 -3.43 19.14; F115 4.64 -4.52 17.72; F116 5.33 -4.23 19.75; O117 6.55 -2.66 17.86; H118 3.73 -1.19 18.83", "saddle 2": "Al84 7.66 0.08 16.00; O86 7.49 1.86 15.82; O87 6.57 -0.65 14.78; Al89 7.79 -4.89 15.36; F100 9.36 0.39 15.86; F101 9.05 -1.80 16.93; H104 8.53 -2.58 17.04; O105 6.88 -0.66 17.42; C106 5.91 -1.23 18.00; C107 4.88 -0.22 18.56; F108 5.38 0.33 19.68; F109 4.68 0.75 17.67; F110 3.71 -0.78 18.86; C111 5.69 -2.58 18.27; C112 6.34 -3.74 17.84; C113 5.65 -5.06 18.28; F114 4.54 -5.25 17.56; F115 6.46 -6.10 18.09; F116 5.31 -5.02 19.57; O117 7.37 -3.87 17.12; H118 4.80 -2.76 18.86", "the path's end": "Al84 7.73 0.05 15.88; O86 7.64 1.83 15.77; O87 6.52 -0.65 14.76; Al89 7.79 -4.88 15.39; F100 9.41 0.06 15.72; F101 9.67 -2.74 18.31; H104 9.43 -3.05 17.47; O105 7.46 -1.21 17.16; C106 6.46 -1.51 17.89; C107 5.65 -0.29 18.38; F108 6.25 0.26 19.44; F109 5.65 0.64 17.39; F110 4.40 -0.56 18.69; C111 6.03 -2.75 18.32; C112 6.47 -4.01 17.90; C113 5.63 -5.22 18.39; F114 4.52 -5.31 17.63; F115 6.31 -6.35 18.27; F116 5.25 -5.08 19.66; O117 7.41 -4.28 17.13; H118 5.18 -2.74 18.99"}, "notes_on_the_results": {"doubts": ["DFT also converged a saddle 0.48 eV lower, on a proposed path that it didn't follow. That may belong to only a part of the step or lead to a poorer product, or the barrier may be that much lower.", "In the adsorbed complex, from which the barrier counts, the gas is bonded to Al89 and not to the reacting site. It binds there by 1.43 eV in r²SCAN+rVV10, so much of that value may be its release, and not the reaction's own barrier.", "This path leaves the surface 0.35 eV above its lowest form, so its reaction energy, and any rise to its products, overstate what the exchange has to cost once the metal atom can move."]}, "run_times": ["search for a molecule's low forms with the learned potential OrbMol-v2, 2 runs (2 to 15 atoms): 16 to 82 s each on 8 vCPUs (AMD EPYC).", "search for the step's paths with the learned potential PET-MAD and D3(BJ) (118 atoms): 10,059 s on 16 vCPUs (AMD EPYC).", "r²SCAN+rVV10 relaxation, with the learned potential PET-MAD choosing the steps, 10 runs (103 to 118 atoms): 46 to 142 s each on 16 vCPUs (AMD EPYC, AMD EPYC 9755, Intel Xeon).", "r²SCAN+rVV10 single point, with a search for lower electronic states, 15 runs (103 to 118 atoms): 46 to 130 s each on 16 vCPUs (AMD EPYC, AMD EPYC 9755, Intel Xeon).", "r²SCAN+rVV10 relaxation of a molecule in the DFT code, with the learned potential PET-MAD choosing the steps, 3 runs (2 to 15 atoms): 10 to 44 s each on 8 vCPUs (AMD EPYC).", "r²SCAN+rVV10 single point of a molecule in the DFT code, with a search for lower electronic states, 4 runs (2 to 15 atoms): 14 to 38 s each on 8 vCPUs (AMD EPYC).", "r²SCAN+rVV10 search for saddles and their ends in the DFT code, with the learned potential PET-MAD choosing the steps (118 atoms): 4,409 s on 16 vCPUs (Intel Xeon).", "rev-vdW-DF2 single point of a molecule in the DFT code, with a search for lower electronic states, 3 runs (2 to 15 atoms): 14 to 22 s each on 8 vCPUs (AMD EPYC).", "RPBE single point of a molecule in the DFT code, with a search for lower electronic states, 3 runs (2 to 15 atoms): 8 to 12 s each on 8 vCPUs (AMD EPYC).", "HSE06-D3(BJ) single point of a molecule in the DFT code, with a search for lower electronic states, 2 runs (15 atoms): 17 to 19 s each on one H200.", "ωB97M-V single point of a molecule in the DFT code, with a search for lower electronic states, 2 runs (15 atoms): 18 to 22 s each on one H200.", "HSE06-D3(BJ) single point of a molecule in the DFT code, with a search for lower electronic states, 2 runs (2 atoms): 13 to 19 s each on 8 vCPUs (AMD EPYC).", "ωB97M-V single point of a molecule in the DFT code, with a search for lower electronic states, 2 runs (2 atoms): 36 to 66 s each on 8 vCPUs (AMD EPYC).", "rev-vdW-DF2 single point, with a search for lower electronic states, 2 runs (103 to 116 atoms): 48 to 78 s each on 16 vCPUs (AMD EPYC, AMD EPYC 9755).", "RPBE single point, with a search for lower electronic states, 2 runs (103 to 116 atoms): 21 to 68 s each on 16 vCPUs (AMD EPYC, AMD EPYC 9755).", "HSE06-D3(BJ) single point, with a search for lower electronic states (103 atoms): 14 s on one H200.", "ωB97M-V single point, with a search for lower electronic states (103 atoms): 22 s on one H200.", "rev-vdW-DF2 single points on 5 structures in the DFT code, with a search for lower electronic states (118 atoms): 187 s on 16 vCPUs (AMD EPYC).", "RPBE single points on 5 structures in the DFT code, with a search for lower electronic states (118 atoms): 184 s on 16 vCPUs (Intel Xeon).", "HSE06-D3(BJ) single points on 5 structures in the DFT code, with a search for lower electronic states (118 atoms): 60 s on one H200.", "ωB97M-V single points on 5 structures in the DFT code, with a search for lower electronic states (118 atoms): 121 s on one H200.", "r²SCAN+rVV10 force constants by finite differences in the DFT code, 6 runs (103 to 118 atoms): 202 to 2,167 s each on 16 vCPUs (AMD EPYC, Intel Xeon).", "r²SCAN+rVV10 force constants by finite differences in the DFT code, 2 runs (2 to 15 atoms): 41 to 638 s each on 8 vCPUs (AMD EPYC).", "search for bound states with the learned potential PET-MAD and D3(BJ) (118 atoms): 274 s on 16 vCPUs (Intel Xeon).", "search for low forms with the learned potential PET-MAD and D3(BJ), 3 runs (99 to 116 atoms): 2,687 to 3,802 s each on 16 vCPUs (AMD EPYC).", "search for low forms with the learned potential PET-MAD and D3(BJ) (103 atoms): 2,153 s on 32 vCPUs (Intel Xeon).", "HSE06-D3(BJ) single point, with a search for lower electronic states (116 atoms): 21 s on one H100.", "ωB97M-V single point, with a search for lower electronic states (116 atoms): 30 s on one H100.", "r²SCAN+rVV10 relaxation of a molecule in the DFT code, with the learned potential OrbMol-v2 choosing the steps, 2 runs (2 to 15 atoms): 12 to 27 s each on 16 vCPUs (AMD EPYC).", "r²SCAN+rVV10 single point of a molecule in the DFT code, with a search for lower electronic states (15 atoms): 29 s on 16 vCPUs (AMD EPYC).", "rev-vdW-DF2 single point of a molecule in the DFT code, with a search for lower electronic states (15 atoms): 20 s on 16 vCPUs (AMD EPYC).", "RPBE single point of a molecule in the DFT code, with a search for lower electronic states (15 atoms): 13 s on 16 vCPUs (AMD EPYC)."]}